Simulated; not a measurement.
{"material": "amorphous SiO₂/largely crystalline HfO₂ with an oxide layer of 50% Hg and 50% Sn", "family": "dipole layers between amorphous silica and largely crystalline hafnia", "design": {"dopant": "Hg", "codopant": "Sn", "share": 50}, "added_cations_1e14_per_cm2": {"Hg": 3.63, "Sn": 3.63}, "method": "Learned potentials made this structure. NEP89 quenched the two films, and PET-MAD relaxed them, and then, with every mass set to 25 u, melted the middle of the stack at 5000 K, held it at 3200 K for 4.5 ps, cooled it to 1400 K in 9 ps and then to 100 K, and relaxed it. r²SCAN at 500 eV (PAW, Γ point, dipole correction) then relaxed it for up to 12 steps, towards 0.12 eV/Å. Atoms tagged 0 stayed where the potentials put them, and those tagged 2 moved as one body. The undoped stacks' and crystalline oxides' values were calculated beforehand in the DFT code, with the same PAW files. A threshold shift is the vacuum step of a blank, which is the same stack with a layer of HfO₂, less this stack's.", "check_against_measurements": "This method missed its check: for six elements, differences between mean shifts were 0.32 V off, where 0.25 was allowed and predicting no change gives 0.44. That supports a large change's direction, and not its size. The other quantities are unchecked. No measured shift was compared for Hg. No measured shift was compared for Sn.", "limits": "There is no silicon channel, gate metal or fixed charge, and the layer was put at the interface by hand. The potentials have no explicit long-range electrostatics. PET-MAD's energies favour large dipoles more than r²SCAN's do, so it probably exaggerates differences between layers. The slab's free faces can set its gap. The melt's height is fixed by an assumed volume for each oxide, which the added thickness mostly repeats.", "note": "This is one small glass. Its step scatters from glass to glass by 0.6 to 1.2 V, depending on the layer, so only the mean of many is a prediction. A state's shares are as the DFT code divides it among the atoms, and another division would give other shares.", "zero_of_the_shifts": "The blank only adds HfO₂ to HfO₂, which should shift nothing, yet its vacuum step lies 0.26 ± 0.05 V from that of the stack with no layer, for an unknown cause. So the zero of these shifts is unsure by about that much, and those from the blank were mostly more negative than the measured ones.", "threshold_shift_of_all_cells_V": {"mean": -0.387, "standard_error": 0.074, "cells": 104, "mean_from_the_stack_with_no_layer": -0.126}, "r2SCAN": {"vacuum_step_hafnia_less_silica_eV": -1.295, "slab_gap_eV": 0.548, "highest_filled_state_shares": {"Si": 0.0, "O": 0.95, "Hf": 0.05, "Sn": 0.0, "Hg": 0.0}, "lowest_empty_state_shares": {"Si": 0.02, "O": 0.69, "Hf": 0.01, "Sn": 0.01, "Hg": 0.26}, "threshold_shift_V": -0.637, "largest_force_left_eV_per_angstrom": 0.107, "dopants": {"Hg": {"effective_coordination_number": 2.53, "oxygen_bond_angstrom": 2.143, "share_of_its_oxygens_on_Si": 0.33, "share_of_its_oxygens_on_Hf": 0.44}, "Sn": {"effective_coordination_number": 5.07, "oxygen_bond_angstrom": 2.039, "share_of_its_oxygens_on_Si": 0.06, "share_of_its_oxygens_on_Hf": 0.75}}, "Si_O_Si_bridges": 45, "oxygens_on_one_Si": 6, "O_O_bonds": 0}, "structure_from_the_learned_potentials": {"cell_angstrom": [10.5, 10.5, 29.0], "elements": "Si O O O O Si Si O O O Si O Si O O Si Si O Si Si O O O O O O O Si O O Si O O O O O O O Si O Si Si O O Si O Si O O O O Si O O O O Si O O O Si O O Si O O Si O O Si Si Si O Hf Hf O O O O O O O O Hf O Hf O O O O O Hf O Hf O Hf O O O O O Hf Hf O O Hf Hf O O O O O Hf Hf O O O O Hf Hf O O O O Hf Hf O O O O Hf Hf O O Hf Hf O Hf Hf O O O Hf O O Sn O Hg O O O O Hg O O O O Sn O Sn Hg O Hg Sn", "tags": "00000101101101110010101010110010110000110110010101101101111000011010010022122212111111222121212112212111221211122211112212211211122222211221221111111111111111111111", "positions_angstrom": [[2.89, 8.423, 5.681], [7.888, 6.806, 6.029], [8.286, 2.009, 7.007], [9.665, 8.575, 5.533], [4.387, 8.602, 5.105], [9.354, 3.761, 11.731], [6.776, 9.222, 8.562], [4.211, 3.411, 9.662], [0.043, 4.755, 12.337], [8.072, 8.752, 7.698], [9.513, 0.039, 12.168], [0.297, 5.833, 10.002], [1.938, 3.24, 6.748], [7.28, 0.027, 9.35], [8.669, 6.989, 13.589], [9.189, 5.793, 9.814], [1.843, 8.073, 8.222], [3.144, 2.26, 6.268], [8.324, 7.672, 12.157], [1.388, 6.0, 6.222], [6.203, 2.063, 10.455], [4.971, 0.527, 5.516], [10.089, 0.657, 13.528], [1.742, 9.541, 5.323], [8.522, 4.53, 10.554], [8.966, 5.626, 8.217], [8.625, 7.046, 10.68], [8.044, 7.388, 15.062], [0.643, 9.047, 7.681], [0.4, 2.81, 6.444], [0.373, 1.468, 10.042], [2.182, 4.626, 5.985], [6.155, 8.181, 9.626], [7.518, 8.954, 15.214], [7.006, 9.18, 5.27], [5.868, 2.868, 5.96], [1.496, 6.551, 7.754], [10.315, 5.756, 5.925], [2.579, 8.049, 11.351], [2.126, 9.226, 12.324], [8.16, 8.385, 6.104], [6.814, 0.62, 10.795], [8.05, 0.705, 11.796], [10.125, 0.452, 6.053], [8.85, 5.644, 6.594], [1.998, 1.757, 10.124], [0.329, 9.528, 6.143], [2.132, 8.239, 9.781], [4.987, 1.571, 8.019], [10.169, 2.668, 10.837], [1.897, 6.689, 11.923], [9.874, 1.693, 7.025], [0.016, 0.151, 10.874], [5.624, 10.127, 11.332], [2.157, 7.042, 5.245], [4.198, 7.864, 11.374], [5.644, 8.495, 11.145], [2.219, 4.309, 10.893], [9.239, 8.97, 12.231], [5.635, 9.435, 7.435], [4.702, 1.822, 6.427], [6.578, 3.609, 8.321], [3.113, 8.473, 7.298], [1.131, 5.408, 11.327], [8.351, 3.315, 12.85], [1.97, 3.516, 8.333], [2.619, 3.238, 9.782], [10.328, 1.296, 8.51], [8.047, 4.34, 6.13], [5.522, 2.664, 9.13], [7.188, 3.207, 6.852], [5.518, 9.542, 5.822], [3.512, 2.066, 22.067], [0.012, 0.595, 23.46], [3.708, 9.641, 19.558], [7.008, 2.065, 22.072], [5.257, 4.552, 23.837], [5.263, 6.994, 23.888], [5.33, 0.514, 19.994], [5.264, 9.802, 23.833], [7.177, 8.604, 18.08], [8.774, 5.987, 19.973], [8.741, 8.66, 20.22], [5.246, 2.048, 18.677], [2.881, 4.471, 18.442], [10.493, 4.868, 19.835], [0.009, 4.593, 21.88], [0.006, 7.316, 22.075], [0.017, 9.844, 21.876], [3.708, 2.145, 13.441], [1.764, 9.799, 23.831], [5.464, 7.263, 18.391], [3.509, 4.594, 21.881], [3.293, 5.687, 19.973], [0.01, 2.068, 22.074], [7.095, 4.728, 19.739], [1.478, 6.11, 20.409], [3.51, 7.314, 22.077], [8.758, 4.553, 23.835], [5.2, 0.334, 15.182], [7.014, 7.312, 22.068], [1.828, 2.531, 18.412], [8.951, 7.342, 18.34], [7.033, 3.349, 18.145], [1.764, 1.741, 23.883], [3.513, 0.595, 23.458], [6.644, 4.753, 16.242], [8.756, 6.997, 23.895], [7.216, 5.983, 18.008], [6.786, 0.765, 17.908], [8.751, 3.408, 20.209], [3.516, 9.839, 21.876], [7.01, 5.846, 23.464], [8.758, 3.183, 22.362], [5.401, 3.313, 20.19], [3.498, 7.458, 19.032], [1.747, 5.916, 15.795], [3.238, 1.098, 18.807], [7.009, 0.597, 23.462], [8.76, 8.432, 22.36], [1.8, 9.24, 20.159], [1.758, 4.549, 23.836], [8.764, 9.806, 23.828], [5.442, 8.57, 20.223], [8.832, 2.113, 18.291], [1.759, 8.43, 22.359], [10.204, 8.891, 18.116], [0.401, 1.122, 18.642], [1.63, 3.411, 16.416], [5.258, 1.746, 23.89], [5.259, 3.185, 22.362], [5.263, 8.431, 22.361], [1.754, 6.991, 23.889], [7.011, 9.842, 21.879], [0.005, 5.845, 23.465], [7.05, 9.942, 19.727], [1.537, 3.296, 20.241], [1.761, 3.183, 22.36], [3.507, 5.844, 23.467], [10.332, 3.552, 18.18], [8.758, 1.745, 23.889], [7.011, 4.59, 21.88], [10.453, 9.968, 19.705], [9.228, 1.346, 16.463], [8.794, 4.379, 15.969], [6.274, 9.862, 16.483], [6.786, 6.404, 15.23], [2.991, 0.408, 12.895], [6.716, 7.911, 12.186], [0.05, 6.067, 18.11], [4.661, 4.366, 15.016], [8.65, 0.705, 19.727], [0.017, 10.24, 15.795], [4.864, 5.809, 17.112], [9.163, 7.15, 16.217], [4.728, 9.172, 17.651], [5.426, 5.932, 19.95], [0.096, 4.872, 16.491], [4.274, 2.705, 16.983], [4.9, 2.3, 14.989], [1.285, 8.014, 15.688], [6.727, 2.907, 15.37], [8.811, 2.308, 14.582], [3.304, 4.687, 16.431]]}, "structure_after_r2SCAN": {"cell_angstrom": [10.5, 10.5, 29.0], "elements": "Si O O O O Si Si O O O Si O Si O O Si Si O Si Si O O O O O O O Si O O Si O O O O O O O Si O Si Si O O Si O Si O O O O Si O O O O Si O O O Si O O Si O O Si O O Si Si Si O Hf Hf O O O O O O O O Hf O Hf O O O O O Hf O Hf O Hf O O O O O Hf Hf O O Hf Hf O O O O O Hf Hf O O O O Hf Hf O O O O Hf Hf O O O O Hf Hf O O Hf Hf O Hf Hf O O O Hf O O Sn O Hg O O O O Hg O O O O Sn O Sn Hg O Hg Sn", "tags": "00000101101101110010101010110010110000110110010101101101111000011010010022122212111111222121212112212111221211122211112212211211122222211221221111111111111111111111", "positions_angstrom": [[2.89, 8.423, 5.681], [7.888, 6.806, 6.029], [8.286, 2.009, 7.007], [9.665, 8.575, 5.533], [4.387, 8.602, 5.105], [9.396, 3.708, 11.72], [6.776, 9.222, 8.562], [4.203, 3.392, 9.657], [0.085, 4.624, 12.391], [8.072, 8.752, 7.698], [9.434, -0.034, 12.077], [0.287, 5.719, 10.048], [1.938, 3.24, 6.748], [7.278, 0.019, 9.362], [8.678, 6.695, 13.326], [9.188, 5.768, 9.804], [1.843, 8.073, 8.222], [3.144, 2.26, 6.268], [8.295, 7.608, 12.054], [1.388, 6.0, 6.222], [6.193, 2.065, 10.453], [4.971, 0.527, 5.516], [10.035, 0.672, 13.423], [1.742, 9.541, 5.323], [8.51, 4.555, 10.654], [8.966, 5.626, 8.217], [8.634, 7.098, 10.547], [8.08, 6.918, 14.84], [0.643, 9.047, 7.681], [0.4, 2.81, 6.444], [0.374, 1.416, 10.018], [2.182, 4.626, 5.985], [6.109, 8.192, 9.617], [7.605, 8.477, 15.073], [7.006, 9.18, 5.27], [5.868, 2.868, 5.96], [1.496, 6.551, 7.754], [10.315, 5.756, 5.925], [2.518, 7.952, 11.351], [1.904, 9.046, 12.338], [8.16, 8.385, 6.104], [6.755, 0.606, 10.777], [7.989, 0.657, 11.794], [10.125, 0.452, 6.053], [8.85, 5.644, 6.594], [1.996, 1.678, 10.091], [0.329, 9.528, 6.143], [2.104, 8.188, 9.791], [4.987, 1.571, 8.019], [10.145, 2.614, 10.8], [1.936, 6.552, 11.92], [9.874, 1.693, 7.025], [-0.03, 0.09, 10.835], [5.576, 10.122, 11.324], [2.157, 7.042, 5.245], [4.143, 7.896, 11.413], [5.597, 8.49, 11.132], [2.21, 4.172, 10.926], [9.189, 8.915, 12.296], [5.635, 9.435, 7.435], [4.702, 1.822, 6.427], [6.578, 3.609, 8.321], [3.113, 8.473, 7.298], [1.148, 5.285, 11.347], [8.412, 3.147, 12.855], [1.97, 3.516, 8.333], [2.62, 3.168, 9.761], [10.328, 1.296, 8.51], [8.047, 4.34, 6.13], [5.519, 2.667, 9.117], [7.188, 3.207, 6.852], [5.518, 9.542, 5.822], [3.474, 1.447, 21.784], [-0.027, -0.024, 23.177], [3.654, 9.104, 19.289], [6.969, 1.446, 21.788], [5.218, 3.934, 23.553], [5.224, 6.375, 23.604], [5.292, -0.032, 19.699], [5.225, 9.183, 23.55], [7.133, 8.078, 17.822], [8.744, 5.403, 19.709], [8.714, 8.079, 19.929], [5.208, 1.498, 18.4], [2.84, 3.931, 18.17], [10.494, 4.326, 19.584], [-0.03, 3.974, 21.596], [-0.032, 6.698, 21.791], [-0.022, 9.225, 21.592], [3.696, 1.891, 13.277], [1.726, 9.18, 23.547], [5.419, 6.759, 18.147], [3.471, 3.975, 21.598], [3.282, 5.127, 19.731], [-0.029, 1.449, 21.79], [7.044, 4.188, 19.474], [1.472, 5.531, 20.173], [3.471, 6.695, 21.794], [8.719, 3.934, 23.552], [5.282, -0.142, 14.911], [6.976, 6.694, 21.785], [1.782, 1.989, 18.112], [8.904, 6.802, 18.119], [7.0, 2.857, 17.84], [1.725, 1.122, 23.6], [3.474, -0.024, 23.175], [6.538, 4.318, 15.994], [8.717, 6.378, 23.611], [7.187, 5.478, 17.731], [6.816, 0.262, 17.642], [8.71, 2.809, 19.888], [3.477, 9.22, 21.593], [6.972, 5.228, 23.18], [8.72, 2.564, 22.079], [5.366, 2.755, 19.892], [3.464, 6.914, 18.781], [1.764, 5.481, 15.564], [3.19, 0.569, 18.511], [6.97, -0.022, 23.179], [8.721, 7.814, 22.076], [1.748, 8.741, 19.82], [1.719, 3.93, 23.552], [8.725, 9.187, 23.544], [5.412, 8.018, 19.936], [8.785, 1.617, 18.142], [1.721, 7.811, 22.076], [10.089, 8.402, 17.814], [0.294, 0.599, 18.285], [1.598, 2.934, 16.104], [5.219, 1.127, 23.606], [5.22, 2.566, 22.078], [5.224, 7.812, 22.077], [1.715, 6.373, 23.606], [6.972, 9.224, 21.595], [-0.033, 5.226, 23.182], [7.013, 9.389, 19.494], [1.476, 2.691, 19.935], [1.722, 2.564, 22.076], [3.468, 5.226, 23.183], [10.291, 3.072, 17.876], [8.719, 1.127, 23.606], [6.972, 3.972, 21.597], [10.396, 9.429, 19.427], [9.244, 1.008, 16.104], [8.849, 3.902, 15.576], [6.266, 9.345, 16.255], [6.817, 5.932, 14.96], [2.838, 0.213, 12.789], [6.698, 7.88, 12.133], [0.06, 5.593, 17.896], [4.731, 3.889, 14.825], [8.616, 0.154, 19.511], [0.114, 9.829, 15.673], [4.82, 5.305, 16.855], [9.207, 6.53, 15.952], [4.688, 8.656, 17.357], [5.402, 5.386, 19.677], [0.122, 4.452, 16.267], [4.258, 2.171, 16.691], [4.951, 1.808, 14.76], [1.331, 7.586, 15.47], [6.791, 2.473, 15.056], [8.926, 2.08, 14.448], [3.275, 4.174, 16.172]]}, "run_times": ["melt and quench of 2 cells with the learned potential PET-MAD, 64 runs (164 atoms): 2,399 to 5,592 s each on 4 vCPUs (AMD EPYC, Intel Xeon).", "r²SCAN relaxation, 123 runs (164 atoms): 128 to 1,615 s each on 16 vCPUs (AMD EPYC, Intel Xeon).", "HSE06 single point, 4 runs (164 atoms): 412 to 1,012 s each on 16 vCPUs (AMD EPYC, Intel Xeon)."]}